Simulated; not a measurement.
{"formula": "CoNi", "space_group": "P-6m2", "property": "electric field gradients and quadrupole couplings", "method": {"name": "r²SCAN", "program": "our DFT code", "known_error": "In our tests on 74 crystals, none a known magnet or with a U, 83 quadrupole couplings lay typically 10% from the measured ones, but small ones can be far off, and in four salts with nearly degenerate d orbitals Fe's Mössbauer splittings were mostly 1.6 to 3 times too large."}, "notes": ["The gradients are for atoms at rest. Vzz is the tensor's principal value of largest size. A coupling is the size of eQVzz/h, for the isotope's tabulated quadrupole moment Q (Stone, IAEA, INDC(NDS)-0833, 2021).", "The gradient at Ni is less sure than the known error says. In our repeats of gradients over 0.3 × 10²¹ V/m² that passed our other checks, our DFT code's and VASP's sizes differed by over a quarter at 17 of 48 sites of Ni and 12 of 44 of Ir, against 4% of all others.", "The gradients are those of the magnetic state, whose order, uneven filling of the orbitals or slight distortion can give a site a gradient or an asymmetry that the structure's symmetry forbids. Where it makes a site's atoms differ, the largest is given. An NQR line leaves out the hyperfine field of that order, which would split it.", "The remaining notes are on the crystal's structure and ground state.", "r²SCAN puts the magnetic metals Cr, Fe and Co too low in energy beside many of their compounds, so one that has been made can seem unstable, most of all where that element is among its competing phases.", "r²SCAN can give a metal moments that are too large, or that the real one lacks, and can choose the wrong order."], "caution": "Some of these results are doubtful; see the notes after them.", "structure": {"cell": {"a": 2.462, "c": 4.032}, "sites": [["Co", "1a", 0, 0, 0], ["Ni", "1d", "1/3", "2/3", 0.5]], "relaxed_in": "r²SCAN", "starting_structure": "a calculated one from the Alexandria database"}, "values": {"sites": {"Co": {"Vzz_1e21_V_per_m2": 2.44, "asymmetry": 0.0, "Vzz_axis": "along c", "isotope": "59Co", "quadrupole_coupling_size_MHz": 24.7, "highest_NQR_line_MHz": 5.3}, "Ni": {"Vzz_1e21_V_per_m2": 0.81, "asymmetry": 0.0, "isotope": "61Ni", "quadrupole_coupling_size_MHz": 3.19, "highest_NQR_line_MHz": 1.6}}}, "ground_state": {"method": "r²SCAN", "program": "our DFT code", "energy_above_hull_meV_per_atom": 31, "magnetic_order": "ferromagnetic"}, "notes_on_the_results": {"notes": ["By Löwdin's projections, Co's d orbitals hold 7.75 electrons, and dxy + dx²−y² − (dxz + dyz)/2 − dz² is +0.08, with z along the axis of Vzz. These counts move charge from anions to cations, so they compare only between sites with like neighbours, and to about 0.03 electron. A positive imbalance makes Vzz more positive, but uneven p orbitals, which aren't counted, often outweigh it.", "At Ni, a coarser mesh of k-points may change the gradient by up to a quarter, or by 0.04 × 10²¹ V/m² where it is small.", "The remaining notes are on the crystal's structure and ground state.", "The crystal lies 31 meV per atom above another structure of this formula, one from our own calculations in space group Pmma."]}, "run_times": {"this_property": ["Our DFT code, r²SCAN single point with electric field gradients (2 atoms, 56,700 k-points, spin-polarised): 53 s on 16 vCPUs (AMD EPYC).", "Our DFT code, r²SCAN single point with electric field gradients (2 atoms, 21,780 k-points, spin-polarised): 89 s on 4 vCPUs (AMD EPYC).", "Our DFT code, r²SCAN single point (2 atoms, 12,393 k-points, spin-polarised): 56 s on 4 vCPUs (AMD EPYC).", "Together these used 24 vCPU-minutes."]}}